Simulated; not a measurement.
{"formula": "Ba2Sr3Si7", "space_group": "P-62m", "property": "relaxed structure and formation energy", "method": {"name": "r²SCAN", "program": "dft", "known_error": "On alloys and other crystals with few anions or none in our tests, it missed measured formation enthalpies by 0.05 eV per atom and volumes by 1.5% on average. Its competing phases and elements may have used any of our builds. Put on one zero, their energies agreed within 0.13 meV per atom in nine of ten, but about one magnetic run in fifty ended in another state."}, "notes": ["A learned potential took the relaxation's first steps, and DFT finished it. No distortion of lower symmetry was looked for, except any that an order of spins or orbitals brings, so the crystal may be unstable against one.", "The hull is built from a list of measured and predicted phases of these elements, in the same method. Most of those were relaxed by a learned potential and then loosely by DFT, which in a few left the potential's cell as it was.", "The states at the Fermi level are averaged over about 0.1 eV.", "A label such as Si1 counts that element's sites, in the structure's order.", "The formation energy is relative to bcc Ba, fcc Sr (ferromagnetic in r²SCAN, unlike the real metal; the moments lower that metal by about 8 meV per Sr atom) and diamond Si.", "Our list of phases has no other structure of this formula, so none was compared."], "structure": {"cell": {"a": 9.428, "c": 4.145}, "sites": [["Ba", "2c", "1/3", "2/3", 0], ["Sr", "3g", 0.259, 0, 0.5], ["Si", "1a", 0, 0, 0], ["Si", "3f", 0.7422, 0, 0], ["Si", "3g", 0.6012, 0, 0.5]], "relaxed_in": "r²SCAN", "before_relaxation": {"source": "a calculated one from the Open Quantum Materials Database", "space_group": "P-62m", "cell": {"a": 9.421, "c": 4.157}, "sites": [["Ba", "2c", "1/3", "2/3", 0], ["Sr", "3g", 0.2581, 0, 0.5], ["Si", "1a", 0, 0, 0], ["Si", "3f", 0.7408, 0, 0], ["Si", "3g", 0.5993, 0, 0.5]]}}, "values": {"formation_energy_eV_per_atom": -0.498, "energy_above_hull_meV_per_atom": 4, "cohesive_energy_eV_per_atom": 4.01, "band_gap_eV": 0.0, "states_at_fermi_level_per_eV_per_atom": 0.23, "unenhanced_sommerfeld_coefficient_mJ_per_K2_per_mol_of_atoms": 0.55, "density_g_per_cm3": 3.82, "volume_Å3_per_atom": 26.59, "magnetic_order": "none", "dimensions_of_bonding": 3, "is_polar": false, "nearest_neighbours_Å": {"Si–Si": 2.43, "Sr–Si": 3.2, "Ba–Si": 3.55}, "neighbours": {"Ba": "9 Si at 3.55 Å, 6 Sr at 4.11 Å and 2 Ba at 4.14 Å", "Sr": "9 Si (6 at 3.20, 1 at 3.23 and 2 at 3.30 Å) and 4 Ba at 4.11 Å", "Si1": "3 Si at 2.43 Å and 6 Sr at 3.20 Å", "Si2": "3 Si (1 at 2.43 and 2 at 2.46 Å), 4 Sr at 3.20 Å and 2 Ba at 3.55 Å", "Si3": "2 Si at 2.46 Å (115° apart), 3 Sr (1 at 3.23 and 2 at 3.30 Å) and 4 Ba at 3.55 Å"}, "lowest_mixture_of_other_formulas": [{"formula": "BaSi2", "space_group": "Pnma", "share_of_atoms": 0.5, "formation_energy_eV_per_atom": -0.456, "structure_is_from": "the Materials Project"}, {"formula": "SrSi", "space_group": "Cmcm", "share_of_atoms": 0.5, "formation_energy_eV_per_atom": -0.547, "structure_is_from": "the Materials Project"}], "energy_above_that_mixture_meV_per_atom": 4}, "notes_on_the_results": {"notes": ["The relaxed crystal is itself among the listed phases, one from OQMD.", "No moments survive from a start with parallel spins.", "Its electrons could fill whole bands, but these overlap the next by at least 0.72 eV."]}, "run_times": {"relaxation_and_ground_state": ["The learned potential PET-MAD, first guess at the structure, which DFT may not use (12 atoms): 16 s on 4 vCPUs (AMD EPYC).", "r²SCAN single point, 4 runs (12 atoms): from 14 s (144 k-points, light settings) to 27 s (144 k-points, spin-polarised, light settings) on 4 vCPUs (AMD EPYC), summing to 91 s.", "r²SCAN relaxation (12 atoms, 144 k-points, 5 steps): 11 s on 16 vCPUs (AMD EPYC).", "r²SCAN single point with band energies, 3 runs (12 atoms, 250 k-points): from 12 s (bands at 42 k-points) to 20 s (bands at 235 k-points) on 16 vCPUs (AMD EPYC), summing to 49 s.", "r²SCAN single point with band energies (12 atoms, 250 k-points, bands at 27 k-points): 48 s on 4 vCPUs (Intel Xeon).", "Together these used 26 vCPU-minutes."]}}